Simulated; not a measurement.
{"formula": "Rh2VSi", "space_group": "Cmcm", "property": "relaxed structure and formation energy", "method": {"name": "r²SCAN", "program": "dft", "known_error": "On magnetic metals in our tests, it missed measured formation enthalpies by 0.08 eV per atom and volumes by 2% on average. Its competing phases and elements may have used any of our builds. Put on one zero, their energies agreed within 0.13 meV per atom in nine of ten, but about one magnetic run in fifty ended in another state."}, "notes": ["A learned potential took the relaxation's first steps, and DFT finished it. No distortion of lower symmetry was looked for, except any that an order of spins or orbitals brings, so the crystal may be unstable against one.", "The hull is built from a list of measured and predicted phases of these elements, in the same method. Most of those were relaxed by a learned potential and then loosely by DFT, which in a few left the potential's cell as it was.", "In our tests the cohesive energies of 22 transition metals missed by 0.4 eV per atom on average, and a compound carries its elements' errors in proportion.", "The states at the Fermi level are averaged over about 0.1 eV.", "The formation energy is relative to fcc Rh, bcc V and diamond Si.", "r²SCAN can give a metal moments that are too large, or that the real one lacks, and can choose the wrong order."], "values": {"formation_energy_eV_per_atom": -0.694, "energy_above_hull_meV_per_atom": 18, "cohesive_energy_eV_per_atom": 5.75, "band_gap_eV": 0.0, "states_at_fermi_level_per_eV_per_atom": 0.64, "unenhanced_sommerfeld_coefficient_mJ_per_K2_per_mol_of_atoms": 1.51, "density_g_per_cm3": 8.83, "volume_Å3_per_atom": 13.39, "magnetic_order": "antiferromagnetic", "kind_of_order_is_decided_in_this_method": true, "net_moment_μB_per_formula_unit": 0.0, "dimensions_of_bonding": 3, "is_polar": false, "nearest_neighbours_Å": {"Rh–Si": 2.44, "Rh–V": 2.63}, "neighbours": {"Rh": "3 Si at 2.44 Å, 4 V (2 at 2.63 and 2 at 2.76 Å) and 6 Rh at 2.82 to 3.00 Å", "V": "8 Rh (4 at 2.63 and 4 at 2.76 Å), 2 Si at 2.68 Å and 2 V at 2.84 Å", "Si": "6 Rh at 2.44 Å, 2 V at 2.68 Å and 2 Si at 2.84 Å"}, "lowest_mixture_of_other_formulas": [{"formula": "V5Rh6Si", "space_group": "Immm", "share_of_atoms": 0.429, "formation_energy_eV_per_atom": -0.566, "structure_is_by_analogy": true}, {"formula": "Rh3Si2", "space_group": "P-3m1", "share_of_atoms": 0.357, "formation_energy_eV_per_atom": -0.858, "structure_is_from": "the Materials Project"}, {"formula": "VRhSi", "space_group": "Pnma", "share_of_atoms": 0.214, "formation_energy_eV_per_atom": -0.763, "structure_is_by_analogy": true}], "energy_above_that_mixture_meV_per_atom": 18}, "structure": {"cell": {"a": 2.836, "b": 10.599, "c": 7.128}, "sites": [["Rh", "8f", 0, 0.1291, 0.0464], ["V", "4c", 0, 0.4711, 0.25], ["Si", "4c", 0, 0.7562, 0.25]], "relaxed_in": "r²SCAN", "before_relaxation": {"source": "a calculated one from the Alexandria database", "space_group": "Cmcm", "cell": {"a": 2.857, "b": 10.715, "c": 7.132}, "sites": [["Rh", "8f", 0, 0.1283, 0.048], ["V", "4c", 0, 0.4711, 0.25], ["Si", "4c", 0, 0.7584, 0.25]]}}, "notes_on_the_results": {"notes": ["Another structure of this formula, one built by analogy in space group I4/mmm, lies 15 meV per atom above the crystal."]}, "run_times": {"relaxation_and_ground_state": ["The learned potential PET-OMat, first guess at the structure, which DFT may not use (8 atoms): 10 s on 4 vCPUs (AMD EPYC).", "r²SCAN single point, 7 runs (8 atoms): from 9 s (96 k-points, spin-polarised) to 18 s (480 k-points, spin-polarised, light settings) on 4 vCPUs (AMD EPYC), summing to 99 s.", "r²SCAN single point, 15 runs (spin-polarised): from 10 s (16 atoms, 216 k-points, light settings) to 47 s (32 atoms, 240 k-points) on 16 vCPUs (AMD EPYC), summing to 5.7 min.", "r²SCAN relaxation, 5 runs (spin-polarised): from 15 s (8 atoms, 960 k-points, 4 steps) to 45 s (32 atoms, 96 k-points, 6 steps) on 16 vCPUs (AMD EPYC), summing to 2.2 min.", "r²SCAN single point with band energies (16 atoms, 480 k-points, bands at 207 k-points, spin-polarised): 39 s on 16 vCPUs (AMD EPYC).", "Together these used 2.4 vCPU-hours."]}}